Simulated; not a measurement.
{"formula": "NaMg2NpO6", "space_group": "R3", "property": "spin–orbit splittings at the band edges", "method": {"name": "r²SCAN with spin–orbit coupling", "program": "dft", "known_error": "In our tests on 11 semiconductors with no atom heavier than tellurium, r²SCAN's split-off energies were typically 5% under the measured ones (in Carrier and Wei, arXiv:cond-mat/0403409), while its gaps are usually too narrow, and its spin splittings have had only one test against measurement (Sakano et al., arXiv:1205.3005)."}, "notes": ["The bands, and so the gap, were made self-consistent with spin–orbit coupling, with no atom moved.", "Coordinates of k are in the reciprocal axes of the conventional cell.", "The remaining notes are on the crystal's structure and ground state.", "Where empty 5f levels set the gap, that in r²SCAN can be far narrower than a hybrid functional's, and we haven't tested it against measurement.", "With spin–orbit coupling a gap in r²SCAN is usually too narrow, so it needn't be nearer the real one than the gap without."], "values": {"r²SCAN_gap_without_the_coupling_eV": 1.4, "r²SCAN_gap_with_the_coupling_eV": 1.12, "valence_top_at": "near k = (0.32, 0.04, 0.69)", "conduction_bottom_at": "near k = (0.08, 0.08, 1.25)", "valence_spin_splitting_meV": 83, "conduction_spin_splitting_meV": 23}, "structure": {"cell": {"a": 5.374, "c": 14.543}, "sites": [["Na", "3a", 0, 0, 0], ["Mg", "3a", 0, 0, 0.2063], ["Mg", "3a", 0, 0, 0.7231], ["Np", "3a", 0, 0, 0.519], ["O", "9b", 0.0048, 0.3428, 0.7854], ["O", "9b", 0.0718, 0.7087, 0.2738]], "relaxed_in": "r²SCAN", "starting_structure": "a calculated one from the Alexandria database"}, "ground_state": {"method": "r²SCAN", "program": "dft", "energy_above_hull_meV_per_atom": 93, "magnetic_order": "none"}, "notes_on_the_results": {"notes": ["Without the coupling, neither edge is a threefold level that lies clear of the other bands, so no split-off energy is given.", "Spins at the valence edge: the band's two branches lie 83 meV apart. The edge is a valley away from the k-points at which time reversal makes them meet, so it has no linear coefficient. Of such points the band comes nearest to the edge at the zone-boundary point k = (0.5, 0, 0.5), 34 meV lower, near which its branches part by 2αk, with α of 0.33 eV Å roughly along [1 1 0], 0.07 roughly along [3 −3 1], and next to nothing at right angles to both.", "Spins at the conduction edge: the band's two branches lie 23 meV apart. The edge is a valley away from the k-points at which time reversal makes them meet, so it has no linear coefficient. Of such points the band comes nearest to the edge at the zone-boundary point k = (0, 0, 1.5), 7.0 meV higher, near which its branches part by 2αk, with α of 0.06 eV Å across [0 0 1] and under 0.05 along it."]}, "run_times": {"this_property": ["r²SCAN+SOC single point with band energies (10 atoms, 98 k-points, with a search for the band edges over many further k-points): 1.7 min on 16 vCPUs (Intel Xeon)."]}}